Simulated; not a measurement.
{"formula": "TiCrSb", "space_group": "Pnma", "property": "Mössbauer parameters", "of": {"nucleus": "121Sb"}, "method": {"name": "r²SCAN", "program": "dft", "known_error": "In our tests its isomer shifts missed 16 measured ones by 0.5 mm/s on average, and its quadrupole couplings missed 83 measured ones of various elements, three of them Sb's, by 10% in the median."}, "notes": ["The parameters are for atoms at rest. Velocities are for the γ ray of 37.13 keV. The coupling is eQVzz, for the ground level's tabulated quadrupole moment Q of −543 mb (Stone, IAEA, INDC(NDS)-0833, 2021).", "The hyperfine field rests on the calculated magnetic order, leaves out its orbital and dipolar parts, and isn't given as a value. At Sb in Pd₂MnSb it was 15% too large (Phys. Rev. C 13, OSTI 7362589).", "The isomer shift is against InSb, from the density at the nucleus by a straight line that is fitted to the measured shifts of 16 sites. In our tests that line put InSb itself at +0.47 mm/s, and not at zero. How well it ranks similar crystals hasn't been tested.", "Spin–orbit coupling is left out, which can move the gradients at and beside Sb. In our tests it moved some heavy elements' by next to nothing, and Bi's in Bi₂Se₃ by over half.", "The gradients are those of the magnetic state, whose order, uneven filling of the orbitals or slight distortion can give a site a gradient or an asymmetry that the structure's symmetry forbids.", "The remaining notes are on the crystal's structure and ground state.", "r²SCAN puts the magnetic metals Cr, Fe and Co too low in energy beside many of their compounds, so one that has been made can seem unstable, most of all where that element is among its competing phases.", "r²SCAN can give a metal moments that are too large, or that the real one lacks, and can choose the wrong order.", "r²SCAN's large moments on Cr made several metals' volumes over 5% too large in our tests."], "values": {"sites": {"Sb": {"isomer_shift_mm_per_s": 2.51, "quadrupole_coupling_mm_per_s": 1.41, "Vzz_1e21_V_per_m2": -3.21, "asymmetry": 0.4, "Vzz_axis": "along b", "contact_hyperfine_field_T": null}}}, "structure": {"cell": {"a": 6.694, "b": 4.008, "c": 8.18}, "sites": [["Ti", "4c", 0.0457, 0.25, 0.1861], ["Cr", "4c", 0.133, 0.25, 0.5591], ["Sb", "4c", 0.2404, 0.25, 0.8717]], "relaxed_in": "r²SCAN", "starting_structure": "a guess, made by putting other elements into a known structure and scaling its cell"}, "ground_state": {"method": "r²SCAN", "program": "dft", "energy_above_hull_meV_per_atom": 115, "magnetic_order": "antiferromagnetic"}, "notes_on_the_results": {"notes": ["At Sb the calculation gives a contact hyperfine field of size 9.7 T.", "By Löwdin's projections, Sb's valence shell holds 1.50 s and 3.94 p electrons, of which the p orbital along the axis of Vzz holds 1.32 electrons, and the two across it 1.31 each on average. These counts move charge from anions to cations, so they compare only between sites with like neighbours, and to about 0.03 electron. In our tests an imbalance of under 0.2 electron followed the gradient poorly. In a few test crystals an s electron was worth about −19 mm/s of shift, and a p electron +1."]}, "run_times": {"this_property": ["r²SCAN single point with electric field gradients, 2 runs (12 atoms, spin-polarised): 72 s (400 k-points) and 1.9 min (840 k-points) on 16 vCPUs (AMD EPYC).", "r²SCAN single point (12 atoms, 400 k-points, spin-polarised): 72 s on 16 vCPUs (AMD EPYC).", "Together these used 69 vCPU-minutes."]}}